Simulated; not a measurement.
{"formula": "LaNi3Cu2", "space_group": "Cmmm", "property": "electric field gradients and quadrupole couplings", "method": {"name": "r²SCAN", "program": "our DFT code", "known_error": "In our tests on 74 crystals, 83 quadrupole couplings of various elements lay typically 10% from the measured ones, and within 25% four times in five, though small ones can be far off."}, "notes": ["The gradients are for atoms at rest. Vzz is the tensor's principal value of largest size. A coupling is the size of eQVzz/h, for the isotope's tabulated quadrupole moment Q (Stone, IAEA, INDC(NDS)-0833, 2021). A site's number counts its element's sites in the structure's order."], "caution": "Some of these results are doubtful; see the notes after them.", "values": {"sites": {"La": {"Vzz_1e21_V_per_m2": 7.1, "asymmetry": 0.17, "isotope": "139La", "quadrupole_coupling_size_MHz": 35.4, "highest_NQR_line_MHz": 7.56}, "Ni1": {"Vzz_1e21_V_per_m2": -2.49, "asymmetry": 0.94, "isotope": "61Ni", "quadrupole_coupling_size_MHz": 9.77, "highest_NQR_line_MHz": 5.55}, "Ni2": {"Vzz_1e21_V_per_m2": -2.23, "asymmetry": 0.96, "isotope": "61Ni", "quadrupole_coupling_size_MHz": 8.75, "highest_NQR_line_MHz": 5.0}, "Cu": {"Vzz_1e21_V_per_m2": 5.73, "asymmetry": 0.85, "Vzz_axis": "at 65° to its shortest bond (to Ni)", "isotope": "63Cu", "quadrupole_coupling_size_MHz": 30.5, "highest_NQR_line_MHz": 17.0}}}, "structure": {"cell": {"a": 5.009, "b": 8.601, "c": 4.019}, "sites": [["La", "2a", 0, 0, 0], ["Ni", "2c", 0.5, 0, 0.5], ["Ni", "4i", 0, 0.3422, 0], ["Cu", "4f", 0.25, 0.25, 0.5]], "relaxed_in": "r²SCAN", "starting_structure": "a guess, made by putting other elements into another crystal's structure, and relaxing or resizing it with learned potentials"}, "ground_state": {"method": "r²SCAN", "program": "our DFT code", "energy_above_hull_meV_per_atom": 0, "magnetic_order": "none"}, "notes_on_the_results": {"notes": ["By Löwdin's projections, Cu's d orbitals hold 9.72 electrons, and dxy + dx²−y² − (dxz + dyz)/2 − dz² is −0.02, with z along the axis of Vzz. These counts move charge from anions to cations, so they compare only between sites with like neighbours, and to about 0.03 electron. A positive imbalance makes Vzz more positive, but uneven p orbitals, which aren't counted, often outweigh it.", "The gradient at Ni1 and Ni2 is less sure than the known error says. In our repeats of gradients over 0.3 × 10²¹ V/m² that passed our other checks, our DFT code's and VASP's sizes differed by over a quarter at 17 of 48 sites of Ni and 12 of 44 of Ir, against 4% of all others.", "At La, Ni1 and Ni2, a coarser mesh of k-points may change the gradient by up to a quarter, or by 0.04 × 10²¹ V/m² where it is small.", "Where the asymmetry is near 1, Vzz's sign and axis say little."]}, "run_times": {"this_property": ["Our DFT code, r²SCAN single point with electric field gradients (6 atoms, 4,608 k-points): 28 s on 16 vCPUs (AMD EPYC).", "Our DFT code, r²SCAN single point with electric field gradients (6 atoms, 2,160 k-points): 50 s on 4 vCPUs (AMD EPYC).", "Our DFT code, r²SCAN single point (6 atoms, 960 k-points): 36 s on 4 vCPUs (AMD EPYC).", "Together these used 13 vCPU-minutes."]}}